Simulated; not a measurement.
{"formula": "Co2ZnGa", "space_group": "I4/mmm", "property": "magnetic ground state among collinear orders", "method": {"name": "r²SCAN", "program": "dft", "known_error": "On metals of V to Ni other than oxides and halides in our tests, it told rightly whether a magnet has a net moment or is an antiferromagnet in 82 of 96, made strong magnets' net moments 14% too large on average, and gave moments to 13 of 22 that have no magnetic order. Its competing phases and elements may have used any of our builds. Put on one zero, their energies agreed within 0.13 meV per atom in nine of ten, but about one magnetic run in fifty ended in another state."}, "notes": ["The moments are spins alone, and a site's is that within a sphere whose radius is about 0.4 of its atom's shortest bond.", "r²SCAN puts the magnetic metals Cr, Fe and Co too low in energy beside many of their compounds, so one that has been made can seem unstable, most of all where that element is among its competing phases.", "Plain r²SCAN's moments in the antiferromagnetic metals that we tested were about right where the measured ones are large, but 1 to 2 μB too high where those are about 2 μB or less. Plain r²SCAN also gives moments, small or large, to many metals that have no magnetic order."], "caution": "Some of these results are doubtful; see the notes after them.", "values": {"magnetic_order": "antiferromagnetic", "kind_of_order_is_decided_in_this_method": true, "net_moment_μB_per_formula_unit": 0.0, "site_moments_μB": {"Co": [1.16, -1.16]}, "list_of_orders": [{"order": "spins opposed in half of the Co–Co pairs at 2.84 Å and half at 4.01 Å (0.7 μB on Co)", "energy_meV_per_magnetic_atom": -19.1}, {"order": "spins opposed in 2/3 of the Co–Co pairs at 2.84 Å and half at 4.01 Å (0.8 μB on Co)", "energy_meV_per_magnetic_atom": -14.2}, {"order": "the ground state's order (spins opposed in 2/3 of the Co–Co pairs at 2.84 Å and 2/3 at 4.01 Å)", "energy_meV_per_magnetic_atom": -10.6}, {"order": "spins opposed in all of the Co–Co pairs at 2.84 Å and none at 4.01 Å (0.6 μB on Co)", "energy_meV_per_magnetic_atom": -2.3}, {"order": "no moments", "energy_meV_per_magnetic_atom": 0}]}, "structure": {"cell": {"a": 3.971, "c": 5.958}, "sites": [["Co", "4d", 0, 0.5, 0.25], ["Zn", "2a", 0, 0, 0], ["Ga", "2b", 0, 0, 0.5]], "relaxed_in": "r²SCAN", "starting_structure": "a calculated one from the Open Quantum Materials Database"}, "ground_state": {"method": "r²SCAN", "program": "dft", "energy_above_hull_meV_per_atom": 49}, "notes_on_the_results": {"notes": ["By their coarse meshes of k-points, the list's energies can be several meV off.", "The crystal's relaxation began in space group Fm-3m with 4 atoms in the primitive cell, and didn't keep that symmetry.", "Spins are opposed in all of the Co–Co pairs at 2.81 Å and in none at 2.98 Å. The spins form alternating (100) layers, 2.0 Å apart. In the usual cubic axes of the undistorted crystal, they are (110) layers.", "This is the lowest state found from nine collinear starts. The list's distances and energies, per Co, are from rougher runs with fewer k-points, on the structure relaxed from parallel spins. With the two compared states relaxed and with the full k-points, this state lies 31 meV per Co below the state without moments. The order that is lowest in the list ends 9.7 meV per Co above this one.", "This order ends lower than in the list, after a relaxation that strains the crystal by up to 4.9%."]}}